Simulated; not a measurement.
{"formula": "Sc2Zr8O19", "space_group": "P-4m2", "property": "band gap", "method": {"name": "HSE06, without phonons or spin–orbit coupling, but for the values that name the coupling", "program": "dft"}, "notes": ["HSE06's band edges were sought on its k-mesh, at points where the ground state's bands lie at or near their edges, and where its own levels pointed to a narrower gap. So a place that symmetry doesn't fix is usually taken from those bands, and is only rough.", "Coordinates of k are in the reciprocal axes of the conventional cell."], "structure": {"cell": {"a": 3.597, "c": 25.477}, "sites": [["Sc", "2g", 0, 0.5, 0.4479], ["Zr", "2g", 0, 0.5, 0.05], ["Zr", "2g", 0, 0.5, 0.2519], ["Zr", "2g", 0, 0.5, 0.6458], ["Zr", "2g", 0, 0.5, 0.8495], ["O", "1a", 0, 0, 0], ["O", "1b", 0.5, 0.5, 0], ["O", "1c", 0.5, 0.5, 0.5], ["O", "2e", 0, 0, 0.1048], ["O", "2e", 0, 0, 0.2091], ["O", "2e", 0, 0, 0.313], ["O", "2e", 0, 0, 0.4172], ["O", "2f", 0.5, 0.5, 0.0962], ["O", "2f", 0.5, 0.5, 0.1939], ["O", "2f", 0.5, 0.5, 0.2934], ["O", "2f", 0.5, 0.5, 0.3942]], "relaxed_in": "r²SCAN", "starting_structure": "a calculated one from the Alexandria database"}, "values": {"band_gap_eV": 4.13, "gap_type": "indirect", "valence_top_at": "near k = (0.11, 0, 0)", "conduction_bottom_at": "M", "least_direct_gap_eV": 4.25, "least_direct_gap_at": "A", "band_gap_with_spin_orbit_eV": 4.13}, "ground_state": {"method": "r²SCAN", "program": "dft", "energy_above_hull_meV_per_atom": 77, "band_gap_eV": 3.05, "magnetic_order": "none"}, "notes_on_the_results": {"notes": ["Spin–orbit coupling doesn't change the gap in r²SCAN on this structure, and so is taken not to change HSE06's."], "on_the_method": {"known_error": "In our tests on crystals other than halides to which it gave 4 to 6 eV, HSE06 missed 14 measured band gaps by 0.4 eV on average, nearly always too narrow, and 28 edges of absorption by as much, either way."}}, "run_times": {"this_property": ["HSE06 single point with band energies (29 atoms, 32 k-points, bands at 4 k-points): 1.9 min on 16 vCPUs (AMD EPYC).", "r²SCAN+SOC single point with band energies (29 atoms, 49 k-points, with a search for the band edges over many further k-points): 2.7 min on 16 vCPUs (AMD EPYC).", "Together these used 73 vCPU-minutes.", "Of these, the runs added for a study of the band edges with spin–orbit coupling (methods run: r²SCAN+SOC) used 43 vCPU-minutes.", "A calculation may also rest on runs that weren't added for it."]}}